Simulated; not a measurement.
{"material": "amorphous Ti₅₀Al₂₀Te₃₀ oxide", "family": "optical oxide films and glasses", "design": {"base": "Ti", "second": "Al", "second_percent": 20, "third": "Te", "third_percent": 30, "fourth": null, "fourth_percent": 0}, "nominal_atomic_percent": {"Al": 6.9, "O": 65.52, "Te": 10.34, "Ti": 17.24}, "method": "One cell of this glass, which learned potentials quenched from the melt and DFT then relaxed. One cell's values scatter about the glass's. Springs kept the hot anions from pairing. So fast a quench leaves more disorder than a real glass has, and the composition may really crystallise or unmix. VASP then calculated the cells in r²SCAN+rVV10 at one k-point, without spin. A learned potential proposes how the ions follow a strain or a field, and directions in which it slides are pinned. That can leave one cell's modulus a fifth too high. The moduli are Voigt's averages, an upper bound. Neighbours are counted within 1.32 times the cation's usual distance to its three nearest anions, and their means are over the cations. The mean bond length averages each kind of bond's median. The formation energy is from the elements' crystals and molecules, with no correction. The electrons' responses are plain r²SCAN's. The spectrum is of independent electrons on a finer mesh, with the empty bands raised by HSE06's shift. Tauc's line is fitted where α is 30,000 to 200,000 per cm, and no gap is given where it ends well below the cells' lowest transitions. The index is at 633 nm, from ε∞ in a finite field, with that spectrum's dispersion.", "check_against_measurements": {"summary": "Against measurements on dense films and bulk glasses of oxides and oxynitrides, this method's mean error, and its root-mean-square error in a change, were: density 1% low and 5% (45 cases); Young's modulus 18% low and 21% (29 cases); index 1% high and 3% (34 cases); dielectric constant κ 3% low and 37% (76 cases); Tauc gap 13% low and 23% (31 cases, and 1 with no value). Over amorphous materials of all sorts, they were 1% high and 2% for 50 bond lengths, and 1% high and 13% for 53 coordination numbers. No formation energy or thermal conductivity was compared.", "properties": {"density": {"bar": "met", "least_change_taken_as_resolved": "12%"}, "Young's modulus": {"bar": "missed, with an error in a change of 21% (23% among films), against a bar of 11% and 64% for predicting no change", "least_change_taken_as_resolved": "26%"}, "refractive index": {"bar": "missed, with an error in a change of 4.1% among films, against a bar of 3.5% and 19% for predicting no change", "least_change_taken_as_resolved": "7%"}, "dielectric constant κ": {"bar": "missed, with an error in a change of 37% (45% among films), against a bar of 15% and 90% for predicting no change", "least_change_taken_as_resolved": "57%"}, "Tauc gap": {"bar": "missed, with an error in a change of 23%, against a bar of 9% and 39% for predicting no change", "least_change_taken_as_resolved": "26%"}, "mean bond length": {"bar": "missed, with an error in a change of 2.7% among films, against a bar of 2% and 22% for predicting no change", "least_change_taken_as_resolved": "4%"}, "mean coordination number": {"bar": "missed, with an error in a change of 13% (15% among films), against a bar of 10% and 69% for predicting no change", "least_change_taken_as_resolved": "17%"}}}, "atoms_in_the_cell": {"Al": 6, "O": 63, "Te": 10, "Ti": 17}, "density_g_per_cm3": 4.409, "youngs_modulus_gpa": 93.384, "mean_coordination": 5.0, "mean_bond_length_angstrom": 1.926, "formation_energy_ev_per_atom": -2.584, "bulk_modulus_gpa": 64.988, "shear_modulus_gpa": 37.042, "failures": [], "structure_from_the_learned_potential": {"cubic_cell_side_angstrom": 10.66, "positions_angstrom": {"Al": [[4.811, 0.914, 6.71], [9.25, 4.386, 5.461], [5.387, 4.506, 1.538], [5.04, 5.456, 9.416], [10.409, 2.54, 0.299], [7.891, 5.376, 2.428]], "O": [[1.356, 4.456, 3.293], [6.619, 4.599, 9.074], [2.729, 2.324, 1.486], [9.789, 5.2, 1.774], [4.41, 6.562, 5.301], [5.197, 2.899, 2.592], [5.561, 4.545, 6.442], [6.209, 0.034, 7.358], [2.172, 10.165, 0.324], [1.134, 10.338, 6.881], [10.11, 7.782, 3.866], [2.316, 6.958, 2.935], [7.309, 2.041, 8.667], [5.031, 10.252, 0.89], [2.003, 1.877, 3.961], [9.978, 8.27, 6.811], [9.921, 7.833, 0.375], [1.522, 7.975, 5.557], [3.706, 4.771, 8.514], [1.407, 6.488, 0.372], [0.825, 3.888, 10.542], [3.635, 4.865, 2.025], [5.166, 1.388, 5.02], [2.6, 9.721, 3.759], [10.344, 3.102, 4.962], [9.981, 1.487, 7.294], [5.471, 8.896, 4.558], [8.648, 4.459, 3.796], [8.283, 9.476, 4.839], [7.162, 4.369, 1.142], [10.36, 2.38, 2.053], [8.845, 9.963, 2.135], [1.941, 5.115, 6.43], [4.825, 7.51, 2.493], [3.185, 8.023, 0.157], [8.96, 10.243, 8.501], [8.165, 3.878, 6.697], [3.293, 9.665, 8.416], [7.858, 1.332, 5.699], [6.464, 0.003, 2.99], [10.535, 0.968, 10.299], [0.168, 6.493, 8.453], [7.96, 7.152, 2.275], [0.472, 9.137, 9.183], [1.687, 1.614, 8.47], [7.354, 6.828, 5.065], [8.924, 3.21, 10.354], [5.004, 5.933, 0.388], [5.113, 3.249, 0.13], [6.104, 5.266, 3.218], [3.895, 3.817, 4.64], [10.466, 0.392, 4.652], [5.651, 8.967, 9.477], [3.765, 10.309, 5.982], [0.711, 8.894, 2.028], [9.939, 5.95, 5.808], [4.021, 1.086, 10.041], [5.349, 6.619, 8.083], [3.912, 0.633, 2.612], [7.531, 8.231, 7.395], [2.731, 7.271, 7.456], [6.822, 1.391, 0.728], [4.136, 2.223, 7.594]], "Te": [[10.505, 5.537, 10.543], [9.367, 8.299, 8.613], [8.504, 0.524, 4.079], [7.064, 5.317, 7.293], [5.706, 3.339, 4.47], [0.715, 1.612, 5.819], [5.704, 8.643, 7.631], [3.15, 2.637, 9.145], [6.95, 10.151, 1.213], [1.974, 0.649, 2.434]], "Ti": [[9.424, 8.207, 2.111], [3.843, 9.689, 10.146], [1.438, 8.212, 3.706], [3.584, 6.746, 1.514], [0.856, 6.546, 6.764], [7.198, 3.083, 10.285], [8.886, 7.785, 5.317], [1.209, 8.504, 0.278], [2.494, 9.196, 6.809], [3.608, 5.753, 6.867], [0.266, 0.41, 8.678], [10.361, 3.862, 3.018], [4.747, 1.602, 1.084], [7.985, 0.925, 7.523], [2.876, 3.559, 3.048], [5.628, 7.032, 4.14], [4.545, 10.324, 4.161]]}}, "structure_relaxed_by_dft": {"cubic_cell_side_angstrom": 10.708, "positions_angstrom": {"Al": [[4.819, 0.978, 6.743], [9.306, 4.415, 5.43], [5.394, 4.519, 1.477], [5.091, 5.578, 9.406], [10.461, 2.45, 0.203], [8.036, 5.342, 2.346]], "O": [[1.36, 4.529, 3.232], [6.632, 4.646, 9.096], [2.789, 2.385, 1.532], [9.811, 5.068, 1.695], [4.479, 6.679, 5.281], [5.228, 2.96, 2.58], [5.647, 4.694, 6.404], [6.134, 0.03, 7.459], [1.991, 10.182, 0.051], [0.987, 10.38, 7.119], [10.226, 7.739, 3.845], [2.45, 7.093, 2.968], [7.221, 2.104, 8.677], [4.97, 10.263, 0.927], [2.045, 1.998, 3.996], [9.943, 8.184, 6.981], [9.913, 7.824, 0.45], [1.446, 8.07, 5.592], [3.767, 4.857, 8.501], [1.337, 6.451, 0.24], [0.763, 3.815, 10.364], [3.701, 4.964, 2.049], [5.151, 1.337, 5.038], [2.534, 9.856, 3.875], [10.4, 3.123, 4.968], [9.849, 1.69, 7.291], [5.508, 9.007, 4.713], [8.698, 4.446, 3.767], [8.423, 9.409, 4.799], [7.154, 4.407, 1.12], [10.567, 2.343, 1.973], [8.816, 9.983, 2.092], [2.088, 5.175, 6.313], [5.055, 7.615, 2.508], [3.163, 8.11, 0.322], [8.754, 10.305, 8.656], [8.17, 3.937, 6.645], [3.014, 9.735, 8.524], [7.789, 1.132, 5.752], [6.459, 10.653, 3.0], [10.688, 0.922, 10.162], [0.392, 5.975, 8.445], [8.02, 7.124, 2.353], [0.366, 8.94, 9.267], [1.872, 1.7, 8.456], [7.452, 6.862, 5.137], [8.897, 3.045, 10.465], [5.036, 5.987, 0.357], [5.123, 3.234, 0.119], [6.131, 5.252, 3.314], [3.958, 3.911, 4.638], [10.474, 0.416, 4.751], [5.459, 9.015, 9.452], [3.676, 10.427, 6.108], [0.717, 8.939, 2.038], [10.049, 5.967, 5.785], [3.981, 1.091, 10.141], [5.407, 6.691, 8.051], [3.915, 0.649, 2.672], [7.466, 8.347, 7.452], [2.737, 7.32, 7.444], [6.767, 1.353, 0.738], [4.329, 2.324, 7.697]], "Te": [[10.552, 5.462, 10.32], [9.164, 8.481, 8.68], [8.531, 0.457, 4.154], [7.144, 5.38, 7.34], [5.785, 3.558, 4.407], [0.546, 1.637, 6.026], [5.653, 8.792, 7.587], [3.289, 2.744, 9.194], [6.925, 10.169, 1.232], [1.975, 0.779, 2.573]], "Ti": [[9.444, 8.235, 2.153], [3.831, 9.708, 10.225], [1.458, 8.296, 3.723], [3.743, 6.854, 1.601], [0.96, 6.477, 6.815], [7.175, 3.057, 10.301], [9.048, 7.72, 5.333], [1.087, 8.383, 0.302], [2.389, 9.267, 6.818], [3.736, 5.829, 6.836], [1.141, 0.095, 9.128], [10.431, 3.843, 2.954], [4.743, 1.586, 1.129], [8.086, 1.01, 7.608], [2.898, 3.65, 3.072], [5.762, 7.2, 4.204], [4.555, 10.453, 4.25]]}}, "run_times": ["melt and quench on the learned potential PET-MAD-S 1.6, 6 runs (96 to 101 atoms): 4,195 to 7,969 s each on 4 vCPUs (AMD EPYC, Intel Xeon).", "r²SCAN+rVV10 relaxation in VASP, 6 runs (96 to 101 atoms): 754 to 5,661 s each on 16 vCPUs (AMD EPYC, Intel Xeon).", "r²SCAN response to a field in VASP, 4 runs (96 to 101 atoms): 793 to 1,980 s each on 16 vCPUs (AMD EPYC, Intel Xeon).", "r²SCAN+rVV10 force constants in VASP, 4 runs (96 to 101 atoms): 547 to 1,078 s each on 16 vCPUs (AMD EPYC, Intel Xeon).", "r²SCAN+rVV10 elastic constants in VASP, 6 runs (96 to 101 atoms): 702 to 1,360 s each on 16 vCPUs (AMD EPYC, Intel Xeon).", "HSE06 levels in VASP, 4 runs (96 to 101 atoms): 218 to 634 s each on 16 vCPUs (AMD EPYC, Intel Xeon).", "r²SCAN optical spectrum in VASP, 4 runs (96 to 101 atoms): 482 to 919 s each on 16 vCPUs (AMD EPYC, Intel Xeon)."]}